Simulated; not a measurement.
{"formula": "MgNiRh2", "space_group": "I-4m2", "property": "optical response and colour of a metal", "method": {"name": "r²SCAN", "program": "dft", "known_error": "In our tests on 21 metals, its reflectance near 633 nm missed the measured one by 4 percentage points in the median, but by 19 to 28 in copper, TiN and AuAl₂, and in an earlier test by 38 in VN."}, "notes": ["The spectrum is that of independent particles, without local fields or spin–orbit coupling. The free electrons' damping isn't calculated, but taken as 0.1 eV. The transitions between bands are smeared by 0.1 eV, and their lifetimes, which would smooth peaks and dips, are left out.", "A reflectance is a flat surface's at normal incidence, and the colour is that of its mirror reflection in daylight. They and ε are means over polarisations. The film is free-standing and has that mean ε, and the sunlight is AM1.5G. The sphere is far smaller than the wavelength, and a value for a range is a mean over photon energy. The dip is the lowest clear local minimum from 390 to 750 nm, and its place is only rough.", "The lowest plasmon is taken as the first energy at which ε₁ rises through zero with an ε₂ under 2, or under 5 if that zero is sharp."], "structure": {"cell": {"a": 3.744, "c": 7.639}, "sites": [["Mg", "2a", 0, 0, 0], ["Ni", "2c", 0, 0.5, 0.25], ["Rh", "2b", 0, 0, 0.5], ["Rh", "2d", 0, 0.5, 0.75]], "relaxed_in": "r²SCAN", "starting_structure": "a calculated one from the Alexandria database"}, "values": {"unscreened_plasma_energy_of_free_electrons_eV": 3.5, "least_unscreened_plasma_energy_over_polarisations_eV": 2.9, "polarisation_of_plasmon_and_onset": "across c", "lowest_plasmon_eV": null, "interband_onset_eV": null, "reflectance_percent": {"450 nm": 68, "550 nm": 70, "633 nm": 65, "650 nm": 65}, "permittivity_at_633_nm": {"ε1": -7.2, "ε2": 32}, "dip_in_reflectance": {"wavelength_nm": 630, "reflectance_percent": 65}, "interband_ε2": {"0.5 eV": 107, "0.75 eV": 84, "1 eV": 59, "1.25 eV": 49, "1.5 eV": 41, "2 eV": 32, "3 eV": 12, "5 eV": 4.6}, "plasmonic_quality_−ε1/ε2_at_633_nm": 0.23, "colour_CIELAB": {"L*": 86, "a*": -1, "b*": 1, "C*": 1}, "sunlight_absorbed_by_an_opaque_piece_percent": 31, "daylight_through_a_10_nm_film_percent": 14, "width_of_hyperbolic_range_eV": 0.0, "absorption_of_a_small_sphere_in_water_um2_per_um3": {"400 to 700 nm": 11, "700 to 1350 nm": 3.2}, "mean_interband_ε2_from_800_to_2500_nm": 65}, "ground_state": {"method": "r²SCAN", "program": "dft", "energy_above_hull_meV_per_atom": 105, "magnetic_order": "none"}, "notes_on_the_results": {"notes": ["The free electrons' plasma energy is 3.50 eV (3.8 across c and 2.9 along c). The plasmon is given for light polarised across c, where the crystal conducts best. That polarisation's ε₁ first rises through zero at 7.93 eV, but with an ε₂ of 2.2 that is too damped to count as a plasmon. With such a loss a zero counts only if its width is under a fifth of its energy, and this one's width is 4.52 eV. That polarisation has no plasmon up to 24 eV. By axis, the lowest plasmons are: none under 8 eV (a zero at 7.93 eV is too damped) across c and 7.90 eV (a zero at 0.25 eV is too damped) along c.", "Up to 8 eV, the mean ε₂ of the transitions between bands has a local peak of 5.4 at 5.6 eV. For light polarised across c, the ε₂ of the transitions between bands is already over 1 at 0.3 eV, the lowest energy that is looked at, so no onset is given.", "The absorption of a small sphere of it in water has no strong, clear peak between 0.5 and 5 eV, but rises to 112 μm² per μm³ by 5 eV. The sphere's plasmon needs ε₁ near −3.5 and a small ε₂.", "From 1.02 eV to 1.49 eV, ε₁ is negative for one polarisation and positive for another, and that is the widest of several such stretches. But to count as hyperbolic it has to be larger in size than ε₂ in both, and no such range is 0.05 eV wide. Within that stretch it comes nearest at 1.20 eV, where ε is −21 + 54i across c and 11 + 46i along c.", "The remaining notes are on the crystal's structure and ground state.", "Another structure of this formula, one built by analogy with a form of MgFeRh₂, in space group Fm-3m, lies 25 meV per atom below the crystal."]}, "run_times": {"this_property": ["r²SCAN single point with independent-particle optics (4 atoms, 1,024 k-points, 65 bands, k·p interpolation between the k-points): 53 s on 4 vCPUs (Intel Xeon)."]}}